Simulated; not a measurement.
{"formula": "CoAlIrO6", "space_group": "P-31c", "property": "plasma frequency and Fermi velocity", "method": {"name": "r²SCAN+U (U = 2.3 eV on Co)", "program": "The DFT code and BoltzTraP2 26.3.1", "known_error": "In our tests on 28 metals, its plasma frequencies missed the measured ones by 13% in the median and were mostly too high, most of all in the magnets Fe and FeSn, at 1.7 and 2.6 times the measured."}, "notes": ["BoltzTraP2 interpolated the bands from 442 irreducible k-points. The sums over the Fermi surface are at 300 K, without spin–orbit coupling, averaged over magnetic domains. The plasma frequency is Drude's, unscreened. All electrons are taken to have one mean free path λ, which isn't calculated. Correlations that make electrons heavier are left out.", "These figures depend on the U, and this method can leave a real Mott insulator metallic.", "These are the figures of the magnetic order that is given, and can change much with that order.", "The remaining notes are on the crystal's structure and ground state.", "A non-collinear magnetic order, of which none was calculated, may be lower.", "The magnetic orders were compared without spin–orbit coupling, which is strong on Ir, and can change which is lowest.", "r²SCAN+U can choose the wrong magnetic order, or give one to a crystal that really has none."], "caution": "Some of these results are doubtful; see the notes after them.", "values": {"plasma_frequency_eV": 0.77, "rms_fermi_velocity_1e5_m_per_s": 1.4, "resistivity_times_mean_free_path_1e-16_ohm_m2": 122, "lowest_plasma_frequency_eV": 0.68, "highest_plasma_frequency_eV": 0.8, "resistivity_times_mean_free_path_along_best_axis_1e-16_ohm_m2": 115, "resistivity_times_mean_free_path_along_worst_axis_1e-16_ohm_m2": 139}, "structure": {"cell": {"a": 4.917, "c": 8.583}, "sites": [["Co", "2b", 0, 0, 0], ["Al", "2c", "1/3", "2/3", 0.25], ["Ir", "2d", "2/3", "1/3", 0.25], ["O", "12i", 0.0042, 0.3519, 0.1318]], "relaxed_in": "r²SCAN+U (U = 2.3 eV on Co)", "starting_structure": "a calculated one from the Alexandria database"}, "ground_state": {"method": "r²SCAN+U", "program": "dft", "energy_above_hull_meV_per_atom": 122, "magnetic_order": "antiferromagnetic"}, "notes_on_the_results": {"notes": ["The plasma frequency is 0.80 eV in the ab plane and 0.68 along c, with a root mean square of 0.77. On their own k-mesh, these sums have 0.11 states per eV and atom at the Fermi level.", "The resistivity times λ is 115 × 10⁻¹⁶ Ω m² in the ab plane and 139 along c, with a harmonic mean of 122.", "In this method it has few carriers, whose number rests on a slight overlap of the bands, so these figures are only rough.", "The remaining notes are on the crystal's structure and ground state.", "In its magnetic order, a distortion strains the crystal by up to 0.5% and shifts atoms by up to 0.01 Å, which is averaged out in the structure that is given.", "The crystal comes out as a metal with its U, which suits insulators: a U favours moments, and an order of charges or orbitals that would open a gap can be missed.", "Spin–orbit coupling takes the ground state's density of states at the Fermi level from 0.14 to 0.19 per eV per atom."]}, "run_times": {"this_property": ["r²SCAN+U single point with band energies, 6 runs (36 atoms, 224 k-points, spin-polarised): from 64 s (bands at 66 k-points) to 2.9 min (bands at 320 k-points) on 16 vCPUs (AMD EPYC), summing to 12 min.", "BoltzTraP2, band interpolation and Boltzmann transport, 3 runs (36 atoms, 20 bands): from 4 s (66 irreducible k-points) to 5 s (442 irreducible k-points) on 4 vCPUs (Intel Xeon), summing to 13 s.", "Together these used 3.1 vCPU-hours."]}}